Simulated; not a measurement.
{"formula": "ScRh2Sb", "space_group": "P4/mmm", "property": "optical response and colour of a metal", "method": {"name": "r²SCAN", "program": "dft", "known_error": "In our tests on 21 metals, its reflectance near 633 nm missed the measured one by 4 percentage points in the median, but by 19 to 28 in copper, TiN and AuAl₂, and in an earlier test by 38 in VN."}, "notes": ["The spectrum is that of independent particles, without local fields or spin–orbit coupling. The free electrons' damping isn't calculated, but taken as 0.1 eV. The transitions between bands are smeared by 0.1 eV, and their lifetimes, which would smooth peaks and dips, are left out.", "A reflectance is a flat surface's at normal incidence, and the colour is that of its mirror reflection in daylight. They and ε are means over polarisations. The film is free-standing and has that mean ε, and the sunlight is AM1.5G. The sphere is far smaller than the wavelength, and a value for a range is a mean over photon energy. The dip is the lowest clear local minimum from 390 to 750 nm, and its place is only rough.", "The lowest plasmon is taken as the first energy at which ε₁ rises through zero with an ε₂ under 2, or under 5 if that zero is sharp. The strongest peak of energy loss can lie far higher. Over 8 eV ε₁ often grazes zero, so the plasmon can be many eV wide, and another zero could have counted. Its energy hasn't been tested against measurement."], "caution": "The crystal's structure or ground state is in some doubt; see the notes after the results.", "values": {"unscreened_plasma_energy_of_free_electrons_eV": 5.34, "least_unscreened_plasma_energy_over_polarisations_eV": 3.87, "polarisation_of_plasmon_and_onset": "along c", "lowest_plasmon_eV": 17.73, "interband_onset_eV": null, "reflectance_percent": {"450 nm": 48, "550 nm": 52, "633 nm": 49, "650 nm": 48}, "permittivity_at_633_nm": {"ε1": 9.8, "ε2": 19}, "dip_in_reflectance": {"wavelength_nm": 700, "reflectance_percent": 47}, "interband_ε2": {"0.5 eV": 43, "0.75 eV": 32, "1 eV": 23, "1.25 eV": 14, "1.5 eV": 9.3, "2 eV": 20, "3 eV": 13, "5 eV": 12}, "colour_CIELAB": {"L*": 77, "a*": -1, "b*": 4, "C*": 4}, "sunlight_absorbed_by_an_opaque_piece_percent": 44, "daylight_through_a_10_nm_film_percent": 24, "width_of_hyperbolic_range_eV": 0.0, "absorption_of_a_small_sphere_in_water_um2_per_um3": {"400 to 700 nm": 15, "700 to 1350 nm": 6.5}, "mean_interband_ε2_from_800_to_2500_nm": 23}, "structure": {"cell": {"a": 4.258, "c": 3.676}, "sites": [["Sc", "1a", 0, 0, 0], ["Rh", "2e", 0, 0.5, 0.5], ["Sb", "1c", 0.5, 0.5, 0]], "relaxed_in": "r²SCAN", "starting_structure": "a calculated one from the Open Quantum Materials Database"}, "ground_state": {"method": "r²SCAN", "program": "dft", "energy_above_hull_meV_per_atom": 90, "magnetic_order": "none"}, "notes_on_the_results": {"notes": ["The free electrons' plasma energy is 5.34 eV (3.9 across c and 7.5 along c). The plasmon is given for light polarised along c, where the crystal conducts best. That polarisation's ε₁ first rises through zero at 2.71 eV, but with an ε₂ of 12 that is too damped to count as a plasmon. The lowest zero that is sharp, or has little loss, is the plasmon at 17.73 eV.", "Up to 8 eV, the mean ε₂ of the transitions between bands has a local peak of 22 at 2.1 eV. For light polarised along c, the ε₂ of the transitions between bands is already over 1 at 0.3 eV, the lowest energy that is looked at, so no onset is given. A clear window, in which it stays under 1 just above the plasmon, is looked for only where the plasmon lies under 5 eV.", "At 633 nm, by axis, ε is 15 + 21i across c and −0.52 + 14i along c.", "The absorption of a small sphere of it in water has no strong, clear peak between 0.5 and 5 eV, but rises to 44 μm² per μm³ by 5 eV. The sphere's plasmon needs ε₁ near −3.5 and a small ε₂.", "From 1.36 eV to 2.67 eV, ε₁ is negative for one polarisation and positive for another, and that is the widest of several such stretches. But to count as hyperbolic it has to be larger in size than ε₂ in both, and no such range is 0.05 eV wide. Within that stretch it comes nearest at 1.65 eV, where ε is 10 + 11i across c and −8.5 + 9.2i along c.", "The remaining notes are on the crystal's structure and ground state.", "Another structure of this formula, one from OQMD in space group I4/mmm, lies 64 meV per atom below the crystal."]}, "run_times": {"this_property": ["r²SCAN single point with independent-particle optics (4 atoms, 800 k-points, 200-point k-mesh for the optics, 67 bands, k·p interpolation between the k-points): 48 s on 4 vCPUs (Intel Xeon)."]}}